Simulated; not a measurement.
{"formula": "CaMo2O2(PO4)2", "space_group": "C2/c", "property": "magnetic ground state among collinear orders", "method": {"name": "r²SCAN+U (U = 2.7 eV on Mo)", "program": "dft", "known_error": "On oxides and halides with a U in our tests, it told rightly whether a magnet has a net moment or is an antiferromagnet in 158 of 184, missed measured ordered moments by 0.3 μB on average, and gave an order to 10 of 11 that really have none. Its competing phases and elements may have used any of our builds. Put on one zero, their energies agreed within 0.13 meV per atom in nine of ten, but about one magnetic run in fifty ended in another state."}, "notes": ["The moments are spins alone, and a site's is that within a sphere whose radius is about 0.4 of its atom's shortest bond. That holds only a third to three quarters of a 4d or 5d ion's spin.", "A label such as Mo1 counts that element's sites, in the structure's order.", "The gap in r²SCAN+U may be too narrow, but a U on Mo or W can also open a gap in a crystal that is really a metal.", "With a U, an order of the d orbitals can distort a crystal far more than it really does."], "caution": "Some of these results are doubtful; see the notes after them.", "values": {"magnetic_order": "antiferromagnetic", "kind_of_order_is_decided_in_this_method": false, "net_moment_μB_per_formula_unit": 0.0, "site_moments_μB": {"Mo1": [1.52, -1.52], "Mo2": [0.69, -0.69], "O1": [0.11, -0.11]}, "list_of_orders_from_another_structure_or_filling": [{"order": "parallel spins", "energy_meV_per_magnetic_atom": 0}, {"order": "spins opposed in none of the Mo–Mo pairs at 3.54 Å and half at 4.40 Å", "energy_meV_per_magnetic_atom": 0.7}, {"order": "the ground state's order (spins opposed in none of the Mo–Mo pairs at 3.54 Å and all at 4.40 Å)", "energy_meV_per_magnetic_atom": 1.7}, {"order": "spins opposed in 1/4 of the Mo–Mo pairs at 3.54 Å and 1/4 at 4.40 Å", "energy_meV_per_magnetic_atom": 34}, {"order": "spins opposed in all of the Mo–Mo pairs at 3.54 Å and half at 4.40 Å", "energy_meV_per_magnetic_atom": 215}]}, "structure": {"cell": {"a": 12.135, "b": 7.459, "c": 9.944, "beta": 126.9}, "sites": [["Ca", "4e", 0, 0.3727, 0.25], ["Mo", "4a", 0, 0, 0], ["Mo", "4c", 0.25, 0.25, 0], ["P", "8f", 0.2051, 0.3744, 0.6583], ["O", "8f", 0.0932, 0.128, 0.9176], ["O", "8f", 0.131, 0.2165, 0.537], ["O", "8f", 0.1376, 0.151, 0.23], ["O", "8f", 0.158, 0.3958, 0.7721], ["O", "8f", 0.1604, 0.4599, 0.0444]], "relaxed_in": "r²SCAN+U (U = 2.7 eV on Mo)", "starting_structure": "a calculated one from the Alexandria database"}, "ground_state": {"method": "r²SCAN+U", "program": "dft", "energy_above_hull_meV_per_atom": 3}, "notes_on_the_results": {"notes": ["The lowest orders lie so close that the rougher and the final runs rank them differently, so the kind of order isn't decided.", "By their coarse meshes of k-points, the list's energies can be several meV off.", "The runs in the list of orders had another structure, spin state or filling of the orbitals than the ground state, so their energies don't measure the coupling of its spins.", "The crystal's relaxation began in space group Fddd with 30 atoms in the primitive cell, and didn't keep that symmetry.", "Spins are parallel out to 3.56 Å, and opposed in all of the Mo1–Mo2 pairs at 4.39 Å and in all of the Mo1–Mo1 pairs at 4.97 Å. The spins form alternating (001) layers, 4.0 Å apart.", "This is the lowest state found from 14 collinear starts. The list's distances and energies, per Mo, are from rougher runs with fewer k-points, on the structure to which parallel spins first relaxed. With the two compared states relaxed and with the full k-points, this state lies 1.0 meV per Mo below parallel spins. The list leaves out further states, from +34 up.", "Parallel spins gain 61 meV per Mo by a distortion that changes the crystal's symmetry, to which an opposed order led, and the comparison allows for that.", "The electrons with a U may settle in several states, and this is the lowest that a search found in this cell. The orbitals with a U have less symmetry than the starting structure, and the atoms were free to follow."]}}